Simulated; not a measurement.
{"formula": "VSb2O5", "space_group": "C2/c", "property": "Mössbauer parameters", "of": {"nucleus": "121Sb"}, "method": {"name": "r²SCAN", "program": "dft", "known_error": "In our tests its isomer shifts missed 16 measured ones by 0.5 mm/s on average, and its quadrupole couplings missed 83 measured ones of various elements, three of them Sb's, by 10% in the median."}, "notes": ["The parameters are for atoms at rest. Velocities are for the γ ray of 37.13 keV. They are calculated without the U, on the structure and in the magnetic order that r²SCAN+U gave. The coupling is eQVzz, for the ground level's tabulated quadrupole moment Q of −543 mb (Stone, IAEA, INDC(NDS)-0833, 2021).", "The hyperfine field rests on the calculated magnetic order, leaves out its orbital and dipolar parts, and isn't given as a value. At Sb in Pd₂MnSb it was 15% too large (Phys. Rev. C 13, OSTI 7362589).", "The isomer shift is against InSb, from the density at the nucleus by a straight line that is fitted to the measured shifts of 16 sites. In our tests that line put InSb itself at +0.47 mm/s, and not at zero. How well it ranks similar crystals hasn't been tested.", "Spin–orbit coupling is left out, which can move the gradients at and beside Sb. In our tests it moved some heavy elements' by next to nothing, and Bi's in Bi₂Se₃ by over half.", "The gradients are those of the magnetic state, whose order, uneven filling of the orbitals or slight distortion can give a site a gradient or an asymmetry that the structure's symmetry forbids.", "The remaining notes are on the crystal's structure and ground state.", "r²SCAN+U can choose the wrong magnetic order, or give one to a crystal that really has none.", "A U can give moments to a compound with one d electron that really has none, as it does the metal SrVO₃, and VO₂, whose ions really pair."], "caution": "The crystal's structure or ground state is in some doubt; see the notes after the results.", "values": {"sites": {"Sb": {"isomer_shift_mm_per_s": -3.85, "quadrupole_coupling_mm_per_s": 16.32, "Vzz_1e21_V_per_m2": -37.2, "asymmetry": 0.25, "Vzz_axis": "at 52° to its shortest bond (to O)", "contact_hyperfine_field_T": null}}}, "structure": {"cell": {"a": 18.068, "b": 4.887, "c": 5.511, "beta": 95.34}, "sites": [["V", "4e", 0, 0.1297, 0.25], ["Sb", "8f", 0.161, 0.2182, 0.6516], ["O", "4e", 0, 0.4563, 0.25], ["O", "8f", 0.0708, 0.0006, 0.0239], ["O", "8f", 0.2055, 0.09, 0.3528]], "relaxed_in": "r²SCAN+U (U = 1 eV on V)", "starting_structure": "a measured one from the Crystallography Open Database"}, "ground_state": {"method": "r²SCAN+U", "program": "dft", "energy_above_hull_meV_per_atom": 15, "magnetic_order": "antiferromagnetic"}, "notes_on_the_results": {"notes": ["At Sb the calculation gives a contact hyperfine field of size 1.4 T.", "By Löwdin's projections, Sb's valence shell holds 1.70 s and 1.87 p electrons, of which the p orbital along the axis of Vzz holds 0.85 electrons, and the two across it 0.51 each on average. These counts move charge from anions to cations, so they compare only between sites with like neighbours, and to about 0.03 electron. In our tests such counts followed large changes of a gradient, but not always those of about 10%. In a few test crystals an s electron was worth about −19 mm/s of shift, and a p electron +1.", "The remaining notes are on the crystal's structure and ground state.", "The electrons with a U may settle in several states, and this is the lowest that a search found in this cell."]}, "run_times": {"this_property": ["r²SCAN single point, 3 runs (32 atoms, spin-polarised): from 42 s (20 k-points) to 2.2 min (96 k-points) on 16 vCPUs, summing to 5.0 min.", "r²SCAN single point with electric field gradients (32 atoms, 96 k-points, spin-polarised): 2.0 min on 16 vCPUs (AMD EPYC).", "Together these used 1.9 vCPU-hours."]}}